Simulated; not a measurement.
{"formula": "Sr3FeN3", "space_group": "Cmcm", "property": "effective masses", "method": {"name": "r²SCAN without spin–orbit coupling or phonons, as the bare bands' conductivity masses, averaged over each edge's carriers at 300 K", "program": "The DFT code and BoltzTraP2 26.3.1"}, "notes": ["A carrier's mass is the harmonic mean over directions.", "The distance to the next band is the least at one k-point, among the states within 0.1 eV of the edge.", "The moments are held in their order, which a real crystal may have lost at 300 K. Another order, even of nearly the same energy, can halve or double a heavy mass.", "Values are capped at 50 mₑ. A heavier mass is only rough, and the interpolation's noise can make it far too light.", "The remaining notes are on the crystal's structure and ground state.", "r²SCAN can choose the wrong magnetic order, or give one to a crystal that really has none."], "caution": "Some of these results are doubtful; see the notes after them.", "values": {"electron_mass_mₑ": 3.1, "electron_masses_by_direction_mₑ": {"along b": 1.4, "along a": 3.8, "along c": "over 50"}, "electron_density_of_states_mass_mₑ": 4.7, "effective_density_of_conduction_states_at_300_K_per_cm3": 2.6e+20, "distance_to_the_next_conduction_band_of_its_spin_eV": 0.1, "hole_mass_mₑ": 1.7, "hole_masses_by_direction_mₑ": {"along a": 0.75, "along b": 2.4, "along c": 39}, "hole_density_of_states_mass_mₑ": 2.4, "effective_density_of_valence_states_at_300_K_per_cm3": 9.4e+19, "distance_to_the_next_valence_band_of_its_spin_eV": 0.06}, "structure": {"cell": {"a": 8.924, "b": 10.508, "c": 5.365}, "sites": [["Sr", "4c", 0, 0.1089, 0.25], ["Sr", "8g", 0.2132, 0.3797, 0.25], ["Fe", "4c", 0, 0.6999, 0.25], ["N", "4c", 0, 0.8727, 0.25], ["N", "8g", 0.1887, 0.6365, 0.25]], "relaxed_in": "r²SCAN", "starting_structure": "a guess, made by putting other elements into a known structure and scaling its cell"}, "ground_state": {"method": "r²SCAN", "program": "dft", "energy_above_hull_meV_per_atom": 55, "magnetic_order": "antiferromagnetic"}, "notes_on_the_results": {"notes": ["Electrons: 1.45 mₑ along b, 3.80 along a and 480 along c, with a harmonic mean of 3.14. Their density-of-states mass, with all bands and valleys, is 4.69 mₑ. At the edge's own wavevector, the next band of its spin lies 0.20 eV higher. Among the states within 0.1 eV of the edge, that vertical distance falls to about 0.10 eV.", "The gap of these bands, 0.39 eV, is well under HSE06's, 1.36, but HSE06 can overstate the gaps of such compounds, so either may be the nearer.", "The real crystal may be a metal, without these band edges.", "The magnetic cell is twice as large as the crystal's primitive cell. That folds the bands, so the next band can be the same one, brought from another wavevector.", "The remaining notes are on the crystal's structure and ground state.", "The crystal lies 55 meV per atom above another structure of this formula, one from the Materials Project in space group P6_3/m.", "Without a U, the gap in r²SCAN of a compound with moments on an open d shell can be several times too narrow."], "on_the_method": {"known_error": "We have no test on magnets or on bands as narrow as its electrons', whose masses depend strongly on the functional, and whose real carriers often hop as small polarons."}}, "run_times": {"this_property": ["r²SCAN single point with band energies, 5 runs (28 atoms, 96 k-points, spin-polarised): from 28 s (bands at 34 k-points) to 3.5 min (bands at 320 k-points) on 16 vCPUs (AMD EPYC), summing to 9.7 min.", "BoltzTraP2, band interpolation and Boltzmann transport (28 atoms, 12 bands, 498 irreducible k-points): 4 s on 4 vCPUs (AMD EPYC).", "Together these used 2.6 vCPU-hours."]}}